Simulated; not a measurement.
{"material": "HfO2 with Ce on 6.25% of the cation sites, as a (001) film at -2% biaxial strain", "series": ["Fluorite oxides with 2 Ce on cation sites, in a cell of 32 formula units, as a (001) film at -2% strain: the host changes", "HfO2 with 2 X on cation sites, in a cell of 32 formula units, as a (001) film at -2% strain: the element X changes", "HfO2 with 2 Ce on cation sites, in a cell of 32 formula units, as a (001) film: the strain changes", "HfO2 with n Ce on cation sites, in a cell of 32 formula units, as a (001) film at -2% strain: the number n changes"], "method": "Plane-wave PAW DFT in our DFT code, with static nuclei, in a neutral periodic cell of 32 formula units, Hf30Ce2O64. Structures were searched with the learned potential PET-MAD, which also proposed the steps, and relaxed on r²SCAN+rVV10's forces at the k-point (¼, ¼, ¼). Values in r²SCAN, PBEsol and LDA are each relaxed again in that functional, on its own lattice, and HSE06's are single points on the r²SCAN+rVV10 structures. Energies, gaps and charges are taken on four k-points that include Γ, after a search for lower electronic states, which also tries spin in the main method, and in the others if the gap is narrow. A gap is between the last filled and the first empty level there, a defect's included. The smooth cutoff is centred at 570 eV, or 510 eV in HSE06. The film is a bulk cell with no surfaces, whose plane is held at this strain from the same composition's stress-free polar phase (positive is tensile). It can stretch and shear out of that plane. The polar phase's long axis is a, its polar and spacer layers alternate along b, and its polar axis is c. Space groups are those of the pure oxides. The starting state was tested for a plateau by relaxing its atoms further, towards 0.001 eV/Å, and then its cell if they moved, and any fall of over 0.5 meV per formula unit was kept. The reversed states and any minimum on a route weren't tested so. The cations are in one fixed quasi-random arrangement. Coordinations are Hoppe's effective ones, with their weighted bond lengths. The dopants' and vacancies' sites aren't searched again in the reversed state, so it can differ in energy. Uniform reversal is a climbing elastic band on which the rows of anions along c are held in step, as is the ions' net shift along a and b. The atoms are otherwise free. A barrier is its top over the starting state. That top wasn't tested for a second unstable direction, so a lower way may lie beside it. The polarisation is half the charge that a reversal moves along c, by Berry phases. Those phases, and the images' and the reversed state's energies, are at (¼, ¼, ¼). The steepest slope is the field along c at which the band's own path would run downhill throughout. Nothing is relaxed in a field, so it only estimates the intrinsic coercive field. Real films switch by nuclei and moving walls, at lower fields. The free path holds no atoms, and its barrier depends on the cell's size. It was searched with PET-MAD, on which its way between the saddles rests. The other methods have only the saddle that is highest in the main one.", "known_errors": ["The checks against measurements give mean differences, for r²SCAN+rVV10 unless another method is named. Our marks were set beforehand. A value's is in brackets, and changes between compositions or stresses have to be within 50% of their size, with 80% going the right way.", "The polarisation by the tetragonal route, against spontaneous ones inferred from Y-doped HfO2 films: 12% off on 3 values (mark 20%). This met our marks.", "That polarisation, against √3 times the remanent one of (111) HfO2 films with Ce, Y or Zr: 2.1 times as large on 5 values (mark 20%); the changes are 46% off; 2 of 2 go the right way. This missed our marks. A remanent value counts only the part of a film that is polar and switches.", "The steepest slope of a uniform reversal's energy against its polarisation, on the route where it's least, against the coercive fields along c of (111) HfO2 films with Ce, Y or Zr: 7.7 times as large on 5 values (mark 50%). This missed our marks. Films switch by nuclei and moving walls.", "Barriers have no measured values. Other dopants weren't checked, nor the effects of vacancies or strain.", "VASP's r²SCAN+rVV10 differs by 4% on 22 barriers (of 74 meV per formula unit on average).", "In undoped crystals, on 24 barriers (of 106 meV per formula unit on average), the differences from the RPA are 5% for r²SCAN+rVV10, 7% for r²SCAN, 5% for PBEsol, 9% for LDA and 12% for HSE06.", "The free path is searched twice, the second time harder, and the lower sound one is kept. ", "Our DFT code warns that the Berry phases' mesh is coarse, but 2×2×4 k-points changed 15 polarisations by 0.3% at most.", "Another quasi-random arrangement of the dopants changed 48 uniform barriers by 11% on average, and 37 meV per formula unit at most."], "doubts": ["Some of these results are doubtful; see the notes after them."], "starting_state": {"r²SCAN+rVV10": {"a_b_c_A": [5.147, 4.945, 5.143], "angles_deg": [89.6, 90.0, 90.0], "volume_per_cation_site_A3": 32.73, "by_element": {"Ce": {"coordination": 6.7, "bond_A": 2.243, "bader_charge_e": 2.41}, "Hf": {"coordination": 6.8, "bond_A": 2.118, "bader_charge_e": 2.73}, "O": {"coordination": 3.4, "bond_A": 2.121, "bader_charge_e": -1.35}}, "mean_anion_shifts_from_fluorite_A": {"tetragonal_along_a": 0.335, "polar_along_c": 0.291, "antipolar_along_c": 0.294}, "mean_stress_in_the_plane_GPa": -10.2}, "gap_eV": {"r²SCAN+rVV10": 2.48, "HSE06": 4.15}}, "uniform_reversal": {"by the tetragonal structure": {"motion": "The threefold oxygens go back through their fluorite sites, and the same layers end polar.", "barrier_meV_per_formula_unit": {"r²SCAN+rVV10": 75.3, "r²SCAN": 75.8, "PBEsol": 66.5, "LDA": 62.0, "HSE06": 67.1}, "polarisation_uC_per_cm2": {"r²SCAN+rVV10": 57.4, "r²SCAN": 55.8, "PBEsol": 57.4, "LDA": 58.8}, "steepest_slope_as_a_field_there_and_back_MV_per_cm": {"r²SCAN+rVV10": [17.6, 17.3], "r²SCAN": [17.3, 17.0], "PBEsol": [16.5, 15.9], "LDA": [15.8, 15.3]}, "reversed_state's_energy_meV_per_formula_unit": {"r²SCAN+rVV10": 3.4, "r²SCAN": 3.3, "PBEsol": 2.9, "LDA": 3.2}, "r²SCAN+rVV10": {"band": "It began as a straight one by the undistorted tetragonal structure, since a band by way of the relaxed tetragonal minimum was higher.", "anions'_mean_travel_against_the_cations_A": 0.583, "effective_charge_of_an_anion_over_that_travel_e": -2.01, "images": {"charge_switched_uC_per_cm2": [0.0, 6.9, 13.7, 21.6, 33.7, 42.3, 57.7, 73.3, 81.7, 93.3, 101.2, 108.0, 114.9], "energy_meV_per_formula_unit": [0.0, 9.4, 32.0, 58.3, 73.9, 70.4, 64.2, 71.5, 75.2, 60.5, 34.9, 12.6, 3.4], "largest_force_left_eV_per_A": 0.03}}, "top": {"r²SCAN+rVV10": {"a_b_c_A": [5.147, 4.945, 5.139], "angles_deg": [90.4, 90.0, 90.0], "volume_per_cation_site_A3": 32.7, "by_element": {"Ce": {"coordination": 7.2, "bond_A": 2.26, "bader_charge_e": 2.41}, "Hf": {"coordination": 6.6, "bond_A": 2.119, "bader_charge_e": 2.73}, "O": {"coordination": 3.3, "bond_A": 2.125, "bader_charge_e": -1.36}}, "mean_anion_shifts_from_fluorite_A": {"tetragonal_along_a": 0.264, "polar_along_c": -0.112, "antipolar_along_c": -0.075}, "mean_stress_in_the_plane_GPa": -10.3}, "gap_eV": {"r²SCAN+rVV10": 2.71, "HSE06": 4.3}}}, "with the layers changing roles": {"motion": "The spacer layers turn polar as the polar ones turn into spacers. Halfway is the Pbcn structure, or the tetragonal one where the antipolar shift vanishes.", "barrier_meV_per_formula_unit": {"r²SCAN+rVV10": 74.3, "r²SCAN": 74.7, "PBEsol": 65.7, "LDA": 61.2, "HSE06": 66.3}, "polarisation_uC_per_cm2": {"r²SCAN+rVV10": 57.4, "r²SCAN": 55.8, "PBEsol": 57.3, "LDA": 58.8}, "steepest_slope_as_a_field_there_and_back_MV_per_cm": {"r²SCAN+rVV10": [18.0, 17.8], "r²SCAN": [17.7, 17.8], "PBEsol": [16.9, 16.8], "LDA": [16.4, 16.2]}, "reversed_state's_energy_meV_per_formula_unit": {"r²SCAN+rVV10": 0.0, "r²SCAN": 0.0, "PBEsol": 0.0, "LDA": 0.0}, "antipolar_shift_near_halfway_A": {"r²SCAN+rVV10": 0.0, "r²SCAN": 0.0, "PBEsol": 0.0, "LDA": 0.0}, "r²SCAN+rVV10": {"anions'_mean_travel_against_the_cations_A": 0.583, "effective_charge_of_an_anion_over_that_travel_e": -2.01, "images": {"charge_switched_uC_per_cm2": [0.0, 8.7, 18.9, 33.6, 40.0, 49.8, 59.2, 70.7, 81.0, 89.5, 98.4, 106.4, 114.8], "energy_meV_per_formula_unit": [0.0, 14.9, 51.0, 74.3, 72.0, 65.3, 63.5, 68.9, 74.3, 67.3, 42.6, 14.3, 0.0], "largest_force_left_eV_per_A": 0.03}}, "top": {"r²SCAN+rVV10": {"a_b_c_A": [5.147, 4.945, 5.139], "angles_deg": [89.7, 90.0, 90.0], "volume_per_cation_site_A3": 32.7, "by_element": {"Ce": {"coordination": 7.3, "bond_A": 2.265, "bader_charge_e": 2.41}, "Hf": {"coordination": 6.6, "bond_A": 2.118, "bader_charge_e": 2.73}, "O": {"coordination": 3.3, "bond_A": 2.125, "bader_charge_e": -1.36}}, "mean_anion_shifts_from_fluorite_A": {"tetragonal_along_a": 0.263, "polar_along_c": -0.109, "antipolar_along_c": 0.074}, "mean_stress_in_the_plane_GPa": -10.3}, "gap_eV": {"r²SCAN+rVV10": 2.71, "HSE06": 4.28}}}, "across the cation planes": {"motion": "The threefold oxygens go on through a plane of cations, by the Pbcm structure. That moves charge the opposite way to the other two routes.", "barrier_meV_per_formula_unit": {"r²SCAN+rVV10": 140.1, "r²SCAN": 151.8, "PBEsol": 140.0, "LDA": 138.7, "HSE06": 160.4}, "polarisation_uC_per_cm2": {"r²SCAN+rVV10": 68.5, "r²SCAN": 69.4, "PBEsol": 68.7, "LDA": 69.4}, "steepest_slope_as_a_field_there_and_back_MV_per_cm": {"r²SCAN+rVV10": [19.9, 19.8], "r²SCAN": [20.6, 20.5], "PBEsol": [20.3, 20.2], "LDA": [21.5, 21.4]}, "reversed_state's_energy_meV_per_formula_unit": {"r²SCAN+rVV10": -0.1, "r²SCAN": -0.1, "PBEsol": -0.2, "LDA": -0.2}, "r²SCAN+rVV10": {"anions'_mean_travel_against_the_cations_A": 0.703, "effective_charge_of_an_anion_over_that_travel_e": -1.99, "images": {"charge_switched_uC_per_cm2": [0.0, 10.0, 23.2, 38.1, 54.5, 65.6, 68.4, 71.6, 82.5, 99.0, 113.9, 127.1, 137.0], "energy_meV_per_formula_unit": [0.0, 15.9, 64.7, 118.1, 140.3, 130.8, 124.8, 130.6, 139.7, 117.4, 64.2, 15.7, -0.1], "largest_force_left_eV_per_A": 0.03}}, "top": {"r²SCAN+rVV10": {"a_b_c_A": [5.147, 4.945, 5.104], "angles_deg": [90.0, 89.9, 90.0], "volume_per_cation_site_A3": 32.47, "by_element": {"Ce": {"coordination": 6.5, "bond_A": 2.254, "bader_charge_e": 2.4}, "Hf": {"coordination": 6.4, "bond_A": 2.113, "bader_charge_e": 2.71}, "O": {"coordination": 3.2, "bond_A": 2.111, "bader_charge_e": -1.35}}, "mean_anion_shifts_from_fluorite_A": {"tetragonal_along_a": 0.394, "polar_along_c": 0.57, "antipolar_along_c": 0.58}, "mean_stress_in_the_plane_GPa": -5.5}, "gap_eV": {"r²SCAN+rVV10": 2.32, "HSE06": 3.95}}}}, "easiest_uniform_route": {"r²SCAN+rVV10": "with the layers changing roles or by the tetragonal structure (within 2 meV)", "r²SCAN": "with the layers changing roles or by the tetragonal structure (within 2 meV)", "PBEsol": "with the layers changing roles or by the tetragonal structure (within 2 meV)", "LDA": "with the layers changing roles or by the tetragonal structure (within 2 meV)", "HSE06": "with the layers changing roles or by the tetragonal structure (within 2 meV)"}, "lowest_free_path_found": {"search": "PET-MAD relaxed 14 paths, towards 3 reversed states. The one that was kept, by its r²SCAN+rVV10 top, began as the route across the cation planes, taken by single rows of oxygen. It has 8 high summits in PET-MAD, of which r²SCAN+rVV10 refined 2.", "barrier_meV_per_formula_unit": {"r²SCAN+rVV10": 36.5, "r²SCAN": 36.3, "PBEsol": 34.0, "LDA": 37.6, "HSE06": 38.4}, "PET-MAD": {"deepest_well_on_the_way_under_both_polar_states_meV_per_formula_unit": 38}, "r²SCAN+rVV10": {"barrier_eV_per_cell": 1.17, "barrier_over_the_lowest_uniform_one": 0.49, "rows_of_oxygen_at_the_top": {"under a fifth of the way": 0, "on their way": 4, "over four fifths of the way": 4}}, "top": {"r²SCAN+rVV10": {"a_b_c_A": [5.147, 4.945, 5.162], "angles_deg": [87.8, 90.0, 90.0], "volume_per_cation_site_A3": 32.82, "by_element": {"Ce": {"coordination": 6.5, "bond_A": 2.238, "bader_charge_e": 2.4}, "Hf": {"coordination": 6.6, "bond_A": 2.113, "bader_charge_e": 2.72}, "O": {"coordination": 3.3, "bond_A": 2.115, "bader_charge_e": -1.35}}, "mean_anion_shifts_from_fluorite_A": {"tetragonal_along_a": 0.311, "polar_along_c": 0.87, "antipolar_along_c": 0.865}, "mean_stress_in_the_plane_GPa": -9.4}, "gap_eV": {"r²SCAN+rVV10": 2.5, "HSE06": 4.17}}}, "changes": {"from": "HfO2 with Ce on 6.25% of the cation sites, as a (001) film at 0% biaxial strain", "the barrier to uniform reversal by the tetragonal structure, in meV per formula unit": {"r²SCAN+rVV10": 0.3, "PBEsol": -2.0, "LDA": -4.7, "HSE06": -2.8, "methods_agree_on_the_sign": "too close to tell among these, but there is no value in r²SCAN", "note": "The other case's record lists a doubt on this."}, "the barrier to uniform reversal with the layers changing roles, in meV per formula unit": {"r²SCAN+rVV10": -0.6, "r²SCAN": 0.3, "PBEsol": -2.8, "LDA": -5.4, "HSE06": -3.6, "methods_agree_on_the_sign": "too close to tell"}, "the barrier to uniform reversal across the cation planes, in meV per formula unit": {"r²SCAN+rVV10": -26.5, "r²SCAN": -28.7, "PBEsol": -28.3, "LDA": -24.7, "HSE06": -36.2, "methods_agree_on_the_sign": "yes"}, "the barrier on the lowest free path found, in meV per formula unit": {"r²SCAN+rVV10": -2.7, "r²SCAN": -2.9, "PBEsol": -1.4, "LDA": 0.0, "HSE06": -3.3, "methods_agree_on_the_sign": "too close to tell"}, "the polarisation that reverses by the tetragonal structure, in μC/cm²": {"r²SCAN+rVV10": 5.8, "r²SCAN": 6.3, "PBEsol": 5.7, "LDA": 4.9, "methods_agree_on_the_sign": "yes"}, "the polarisation that reverses across the cation planes, in μC/cm²": {"r²SCAN+rVV10": -0.9, "r²SCAN": -1.4, "PBEsol": -0.7, "LDA": 0.2, "methods_agree_on_the_sign": "too close to tell"}}, "r²SCAN+rVV10_structure_at_the_top_with_the_layers_changing_roles": {"cell_A": [[10.293, 0.0, 0.0], [0.0, 9.89, 0.0], [-0.007, 0.051, 10.277]], "fractional_positions": {"Ce": "0.0020 0.0003 0.0223; 0.2460 0.5021 0.2705", "Hf": "0.0061 0.0000 0.5257; 0.9916 0.2567 0.2797; 0.9942 0.2569 0.7753; 0.0017 0.5004 0.0223; 0.0076 0.4971 0.5282; 0.9894 0.7561 0.2776; 0.9948 0.7500 0.7710; 0.2439 0.9984 0.2777; 0.2466 0.9992 0.7730; 0.2567 0.2508 0.0211; 0.2589 0.2547 0.5266; 0.2456 0.4991 0.7767; 0.2597 0.7585 0.0263; 0.2549 0.7551 0.5283; 0.5066 0.9992 0.0262; 0.5071 0.9981 0.5274; 0.4954 0.2499 0.2751; 0.4960 0.2534 0.7757; 0.5056 0.4969 0.0264; 0.5054 0.5009 0.5265; 0.4963 0.7572 0.2782; 0.4933 0.7532 0.7775; 0.7452 0.0024 0.2769; 0.7435 0.9957 0.7765; 0.7541 0.2543 0.0275; 0.7560 0.2561 0.5286; 0.7435 0.4987 0.2772; 0.7425 0.4982 0.7767; 0.7526 0.7492 0.0260; 0.7556 0.7542 0.5253", "O": "0.1594 0.1188 0.1357; 0.0879 0.1108 0.3772; 0.1616 0.1108 0.6259; 0.1042 0.1211 0.8742; 0.0996 0.3659 0.1442; 0.1374 0.3636 0.4050; 0.1069 0.3686 0.6507; 0.1466 0.3699 0.8986; 0.1510 0.6162 0.1164; 0.0906 0.6216 0.3892; 0.1576 0.6149 0.6330; 0.0879 0.6082 0.8728; 0.1124 0.8635 0.1556; 0.1463 0.8709 0.4025; 0.1042 0.8689 0.6485; 0.1468 0.8646 0.8931; 0.4072 0.1347 0.1335; 0.3401 0.1412 0.3812; 0.4093 0.1364 0.6341; 0.3481 0.1361 0.8827; 0.3613 0.3776 0.1384; 0.3997 0.3805 0.4006; 0.3556 0.3837 0.6474; 0.3969 0.3855 0.8934; 0.4060 0.6370 0.1353; 0.3516 0.6436 0.3922; 0.4073 0.6357 0.6376; 0.3415 0.6391 0.8842; 0.3575 0.8844 0.1492; 0.3964 0.8892 0.3971; 0.3561 0.8828 0.6481; 0.3953 0.8846 0.8984; 0.6537 0.1150 0.1346; 0.5917 0.1127 0.3836; 0.6590 0.1152 0.6343; 0.5967 0.1161 0.8844; 0.6054 0.3668 0.1469; 0.6461 0.3667 0.3968; 0.6055 0.3690 0.6472; 0.6445 0.3689 0.8977; 0.6545 0.6128 0.1339; 0.5940 0.6144 0.3836; 0.6573 0.6157 0.6346; 0.5928 0.6157 0.8852; 0.6045 0.8672 0.1458; 0.6454 0.8682 0.3966; 0.6049 0.8680 0.6483; 0.6432 0.8679 0.8976; 0.8956 0.1400 0.1447; 0.8401 0.1405 0.3873; 0.9110 0.1423 0.6325; 0.8463 0.1323 0.8862; 0.8521 0.3869 0.1464; 0.8932 0.3889 0.3986; 0.8560 0.3870 0.6492; 0.8935 0.3778 0.8987; 0.9064 0.6385 0.1338; 0.8399 0.6417 0.3805; 0.9062 0.6395 0.6299; 0.8428 0.6289 0.8878; 0.8496 0.8786 0.1514; 0.8950 0.8876 0.3967; 0.8536 0.8882 0.6428; 0.8873 0.8731 0.8894"}}, "notes_on_the_results": {"doubts": ["In PET-MAD the free path passes through a structure 38 meV per formula unit below both polar states. The barrier that is given counts from the start, and the climb out of that structure is larger."]}, "run_times": ["tighter r²SCAN+rVV10 relaxations of the phases in our DFT code, 7 runs (96 atoms): 58 to 264 s each on 8 vCPUs (AMD EPYC, Intel Xeon).", "one route's r²SCAN+rVV10 relaxations and elastic bands in our DFT code, with starts and steps from PET-MAD, 4 runs (96 atoms): 791 to 2,463 s each on 8 vCPUs (AMD EPYC, Intel Xeon).", "a search for paths with PET-MAD, and its r²SCAN+rVV10 saddles in our DFT code, 2 runs (96 atoms): 851 to 1,597 s each on 16 vCPUs (AMD EPYC).", "r²SCAN+rVV10 single points in our DFT code, with a search for lower electronic states and Bader charges (96 atoms): 2,108 s on 8 vCPUs (Intel Xeon).", "the phases, bands and saddle relaxed again in r²SCAN, in our DFT code, with steps from PET-MAD (96 atoms): 1,925 s on 8 vCPUs (AMD EPYC).", "tighter r²SCAN relaxations of the phases in our DFT code (96 atoms): 596 s on 8 vCPUs (Intel Xeon).", "r²SCAN single points in our DFT code, with a search for lower electronic states (96 atoms): 1,322 s on 8 vCPUs (Intel Xeon).", "the phases, bands and saddle relaxed again in PBEsol, in our DFT code, with steps from PET-MAD (96 atoms): 2,719 s on 8 vCPUs (Intel Xeon).", "tighter PBEsol relaxations of the phases in our DFT code (96 atoms): 352 s on 8 vCPUs (Intel Xeon).", "PBEsol single points in our DFT code, with a search for lower electronic states (96 atoms): 1,843 s on 8 vCPUs (Intel Xeon).", "the phases, bands and saddle relaxed again in LDA, in our DFT code, with steps from PET-MAD (96 atoms): 1,562 s on 8 vCPUs (Intel Xeon).", "tighter LDA relaxations of the phases in our DFT code (96 atoms): 242 s on 8 vCPUs (Intel Xeon).", "LDA single points in our DFT code, with a search for lower electronic states (96 atoms): 828 s on 8 vCPUs (Intel Xeon).", "HSE06 single points in our DFT code, with a search for lower electronic states (96 atoms): 12,982 s on 16 vCPUs (Intel Xeon).", "r²SCAN+rVV10 single points in our DFT code, with a search for lower electronic states and Berry phases (96 atoms): 2,889 s on 8 vCPUs (Intel Xeon).", "r²SCAN single points in our DFT code, with a search for lower electronic states and Berry phases (96 atoms): 2,628 s on 8 vCPUs (AMD EPYC).", "PBEsol single points in our DFT code, with a search for lower electronic states and Berry phases (96 atoms): 1,885 s on 8 vCPUs (Intel Xeon).", "LDA single points in our DFT code, with a search for lower electronic states and Berry phases (96 atoms): 1,506 s on 8 vCPUs (Intel Xeon)."]}